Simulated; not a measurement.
{"formula": "K3VO3S", "space_group": "P2_1/m", "property": "point defect", "of": {"defect": "F on S's site"}, "method": {"name": "HSE06 supercell at one k-point, with the atoms held where r²SCAN left them after a search in PBEsol, and corrected for its size, with a higher spin's energy counted from its closed shell's by a second code", "program": "VASP 6.6.1, with our DFT code for the band gap and the permittivities, our DFT code for the energy of a higher spin against its closed shell, and pydefect 0.10.1 for the correction", "known_error": "Twenty donors' levels were 0.13 eV from measured ones on average, but the eight deeper than 0.1 eV were 0.3 off and the worst 1.2. None of those checks against measurement had a state whose energy was counted from its closed shell's by a second code, as one is here."}, "notes": ["Charges from +1 to −1 were calculated, in a supercell of 64 atoms whose images lie 11.3 Å apart. There, at one mean-value k-point, away from Γ, VASP relaxed twelve defect structures with PBEsol, and then, with r²SCAN, the best at each charge that the defect held. A relaxation stops, often at its first step in the second functional, once it is predicted to gain under 4 meV more in the first or 8 meV in the second, and that gain is counted. One that runs out of steps may have up to 50 meV left. The size correction (after Kumagai and Oba) uses a static permittivity of 5.9 to 7.6 by axis.", "The remaining notes are on the crystal's structure and ground state.", "In a chromate or an alkali metal's vanadate, the gap in r²SCAN can be too wide, as four were by 15 to 23% in our tests."], "caution": "Some of these results are doubtful; see the notes after them.", "structure": {"cell": {"a": 6.595, "b": 5.872, "c": 8.77, "beta": 103.12}, "sites": [["K", "2e", 0.1865, 0.25, 0.0313], ["K", "2e", 0.2551, 0.25, 0.4996], ["K", "2e", 0.7194, 0.25, 0.223], ["V", "2e", 0.8019, 0.25, 0.709], ["O", "2e", 0.6891, 0.25, 0.5157], ["O", "4f", 0.0485, 0.5161, 0.2425], ["S", "2e", 0.5556, 0.25, 0.8475]], "relaxed_in": "r²SCAN", "starting_structure": "a calculated one from the Materials Project"}, "values": {"host_band_gap_eV": 4.34, "stable_charges": [1, 0, -1], "transition_levels": [{"charges": "+1/0", "above_valence_band_eV": 2.9, "below_conduction_band_eV": 1.44}, {"charges": "0/-1", "above_valence_band_eV": 3.91, "below_conduction_band_eV": 0.43}]}, "ground_state": {"method": "r²SCAN", "program": "our DFT code", "energy_above_hull_meV_per_atom": 0, "magnetic_order": "none"}, "notes_on_the_results": {"notes": ["VASP then ran HSE06 on three of the defect's structures and on the perfect cell, with the atoms held. Those are the states that were stable in r²SCAN or might become so, and the hybrid hasn't tested any other charge. The valence-band top is the perfect cell's highest level, moved by r²SCAN's step from its k-point to the true top, and the gap of 4.3 eV is HSE06's by our DFT code.", "As the Fermi level rises through the gap, the defect's charge goes from +1 to 0, then −1. (+1/0) lies 2.90 eV above the valence-band top and 1.44 eV below the conduction-band bottom. (0/−1) lies 3.91 eV above the valence-band top and 0.43 eV below the conduction-band bottom.", "At a charge of +1, it has 1 V at 1.85 Å, where S had 1 V at 2.24 Å and 2 K at 3.22 Å (of which 2 K are now 3.43 Å away), and lies 0.3 Å off the site. At a charge of 0, with one unpaired electron and 93% of the atoms' spin on one V, it has 1 V at 2.00 Å and 2 K at 2.75 to 2.81 Å, where S had 1 V at 2.24 Å and 2 K at 3.22 Å (of which 2 K are now 3.48 to 3.69 Å away), and lies 0.8 Å off the site. At a charge of −1, with two unpaired electrons and 84% of the atoms' spin on two V, it has 1 V at 1.96 Å and 3 K at 2.84 to 3.26 Å, where S had 1 V at 2.24 Å and 2 K at 3.22 Å, and lies 0.6 Å off the site.", "Where a closed shell's last filled and first empty orbitals lay close in energy and were at least partly localised, our DFT code relaxed it in r²SCAN both without spin and as a triplet. For the charge of −1, where they lay 0.48 eV apart, the triplet lies 0.60 eV higher than the closed shell once the spread carriers have moved with the band edges (0.09 eV higher before). Our DFT code then ran HSE06 on both spins, each held at its own structure in r²SCAN. The higher spin's energy is VASP's for the closed shell plus our DFT code's difference, and its atoms' spins are our DFT code's, by Hirshfeld's partition. In HSE06 the triplet at −1 is 0.17 eV lower than the closed shell, and takes its place. At the closed shell's structure instead, the triplet lies 0.55 eV higher than the closed shell. No state with opposed spins and no net moment was sought.", "At a charge of −1, HSE06 leaves a force of 1.3 eV/Å, net of any in the perfect cell, on an atom, so that state might gain up to some tenths of an eV by relaxing.", "Each charge's spin was chosen at a k-point that splits degenerate levels, and in PBEsol unless another came close there or a triplet was run as above, so a higher one may be the true one. Only the nearest neighbours are listed, so longer bonds may be left out.", "In the study in r²SCAN, the last electron at a charge of −1 is bound hardly more deeply, if at all, than one that traps itself in the perfect crystal, which gains 0.75 eV with its self-interaction avoided. So it may belong or pass to the host, and that charge may not be stable. In such a compound of V, HSE06's gap may be too wide as well as too narrow, and the levels' depths err with it."]}, "run_times": {"this_property": ["Our DFT code, r²SCAN single point (16 atoms, 36 k-points): 10 s on 4 vCPUs (Intel Xeon).", "Our DFT code, HSE06 single point with band energies (16 atoms, 18 k-points, bands at 3 k-points): 74 s on 16 vCPUs (AMD EPYC).", "Our DFT code, r²SCAN single point with band energies (16 atoms, 75 k-points, bands at 4 k-points): 15 s on 4 vCPUs (Intel Xeon).", "Our DFT code, r²SCAN DFPT Γ-point phonons, permittivity and Born charges with their ground state (16 atoms, 36 k-points, further k-points of its own for the field's response): 24 s on 16 vCPUs (AMD EPYC).", "pydefect, finite-size charge corrections, 15 runs: 2 to 4 s each on 4 vCPUs, summing to 33 s.", "Our DFT code, r²SCAN relaxation of a supercell's atoms, to compare its spins, 2 runs (64 atoms, 1 k-point): 4.1 min (3 steps) and 1.8 h (spin-polarised, 23 steps) on 4 vCPUs (Intel Xeon).", "Our DFT code, HSE06 single point of a supercell, to compare its spins, 3 runs (64 atoms, 1 k-point): from 7.4 min to 26 min (spin-polarised) on 4 vCPUs (Intel Xeon), summing to 44 min.", "Its runs, timed or not, include those on the perfect crystal, and the semilocal search for the defect's structures."]}}